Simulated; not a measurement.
{"formula": "C20H32Cl2CuN4O12", "space_group": "P-1", "property": "Bader charges", "method": {"name": "r²SCAN+rVV10, with Bader's analysis of the density", "program": "our DFT code", "known_error": "In our tests on over 100 crystals, our DFT code's and VASP's mean charges of an element differed by 0.01 e in the median, and by about 0.3 e at most, in perchlorates, where our DFT code's match a calculation with all the electrons."}, "notes": ["Sites are numbered by element in the order of the structure's list, and are given only where an element's atoms differ by 0.05 e or more.", "A Bader charge is not an oxidation state: in a salt it's usually smaller, and in an alloy it also counts how the atoms share the space.", "Our own script averages the atoms' charges, and gives any maximum of the density on a bond between two like atoms of a non-metal or metalloid to those atoms.", "The remaining notes are on the crystal's structure and ground state.", "r²SCAN binds monovalent Cu in oxides too weakly against divalent Cu and the metal, by about 0.1 eV for each Cu atom in our test against measurement. So it makes Cu₂O unstable against CuO and Cu, though the real one is stable.", "Without a U, the gap in r²SCAN+rVV10 of a compound with moments on an open d shell can be several times too narrow.", "r²SCAN+rVV10 can choose the wrong magnetic order, or give one to a crystal that really has none."], "caution": "The crystal's structure or ground state is in some doubt; see the notes after the results.", "values": {"mean_charges_e": {"N": -0.72, "H": 0.38, "Cu": 1.33, "C": 0.17, "O": -1.05, "Cl": -0.76}, "charges_of_unlike_sites_e": {"H1": 0.13, "H2": 0.59, "H3": 0.66, "H4": 0.61, "H5": 0.11, "H6": 0.62, "H7": 0.13, "H8": 0.61, "H9": 0.65, "H10": 0.18, "H11": 0.17, "H12": 0.11, "H13": 0.64, "H14": 0.1, "H15": 0.15, "H16": 0.6, "C1": 0.42, "C2": 0.02, "C3": 0.02, "C4": 0.01, "C5": 0.4, "C6": 0.01, "C7": 0.01, "C8": 0.42, "C9": 0.01, "C10": 0.44, "O1": -1.23, "O2": -1.25, "O3": -0.65, "O4": -1.23, "O5": -1.23, "O6": -0.68}, "mean_basin_volumes_Å3": {"N": 9.4, "H": 3.7, "Cu": 9.3, "C": 9.9, "O": 17.5, "Cl": 32.3}}, "structure": {"cell": {"a": 6.408, "b": 10.19, "c": 10.279, "alpha": 85.59, "beta": 73.76, "gamma": 89.69}, "sites": [["N", "2i", 0.1908, 0.7015, 0.5915], ["N", "2i", 0.3619, 0.0842, 0.3174], ["H", "2i", 0.1029, 0.6023, 0.7832], ["H", "2i", 0.1103, 0.7873, 0.1578], ["H", "2i", 0.1298, 0.8374, 0.7955], ["H", "2i", 0.1525, 0.7709, 0.9378], ["H", "2i", 0.1624, 0.3838, 0.6975], ["H", "2i", 0.181, 0.912, 0.2132], ["H", "2i", 0.2128, 0.2068, 0.619], ["H", "2i", 0.2278, 0.4045, 0.9475], ["H", "2i", 0.2874, 0.1788, 0.94], ["H", "2i", 0.2754, -0.0036, 0.5132], ["H", "2i", 0.286, 0.7882, 0.3956], ["H", "2i", 0.3481, 0.5758, 0.291], ["H", "2i", 0.3932, 0.0487, 0.8785], ["H", "2i", 0.3783, 0.4018, 0.2126], ["H", "2i", 0.4327, 0.1803, 0.1266], ["H", "2i", 0.4654, 0.363, 0.9274], ["Cu", "1a", 0, 0, 0], ["C", "2i", 0.158, 0.5896, 0.6755], ["C", "2i", 0.192, 0.4682, 0.6239], ["C", "2i", 0.2603, 0.4562, 0.4835], ["C", "2i", 0.2654, 0.2099, 0.5092], ["C", "2i", 0.2599, 0.694, 0.4549], ["C", "2i", 0.2945, 0.3281, 0.4262], ["C", "2i", 0.294, 0.5743, 0.4006], ["C", "2i", 0.2986, 0.0905, 0.4538], ["C", "2i", 0.3554, 0.3168, 0.2854], ["C", "2i", 0.3872, 0.1956, 0.2336], ["O", "2i", 0.0583, 0.8725, 0.1894], ["O", "2i", 0.133, 0.8547, 0.8894], ["O", "2i", 0.1559, 0.8168, 0.639], ["O", "2i", 0.2888, 0.0819, 0.9591], ["O", "2i", 0.3318, 0.3398, 0.9055], ["O", "2i", 0.3989, 0.9692, 0.2667], ["Cl", "2i", 0.2101, 0.6046, 0.0534]], "relaxed_in": "r²SCAN+rVV10", "starting_structure": "a measured one from the Crystallography Open Database"}, "ground_state": {"method": "r²SCAN+rVV10", "program": "our DFT code", "energy_above_hull_meV_per_atom": 261, "magnetic_order": "ferromagnetic", "kind_of_order_is_decided_in_this_method": false}, "notes_on_the_results": {"notes": ["The remaining notes are on the crystal's structure and ground state.", "Its volume ends 6% smaller than in the measured structure from which it began. The calculation leaves out thermal and zero-point expansion.", "The magnetic order is undecided, since the lowest states are too close to rank with confidence."]}, "run_times": {"this_property": ["Our DFT code, r²SCAN+rVV10 single point with Bader charges (71 atoms, 80 k-points, spin-polarised): 4.0 min on 16 vCPUs (Intel Xeon)."]}}